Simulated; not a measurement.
{"formula": "Li2(OH)I", "space_group": "Pnma", "property": "effective masses", "method": {"name": "r²SCAN without spin–orbit coupling or phonons, as the bare bands' conductivity masses, averaged over each edge's carriers at 300 K", "program": "The DFT code and BoltzTraP2 26.3.1", "known_error": "In our tests against HSE06 with spin–orbit coupling, r²SCAN's mean masses were 8% off for the electrons of 12 semiconductors and 13% off for the holes of nine, which were mostly too light."}, "notes": ["A carrier's mass is the harmonic mean over directions.", "The distance to the next band is the least at one k-point, among the states within 0.1 eV of the edge.", "Spin–orbit coupling on its heavy atoms can change the masses markedly.", "Coordinates of k are in the reciprocal axes of the conventional cell.", "The remaining notes are on the crystal's structure and ground state.", "The gap in r²SCAN is typically 20 to 30% too narrow, by our tests.", "With spin–orbit coupling a gap in r²SCAN is usually too narrow, so it needn't be nearer the real one than the gap without."], "caution": "Some of these results are doubtful; see the notes after them.", "structure": {"cell": {"a": 10.335, "b": 5.556, "c": 6.664}, "sites": [["Li", "8d", 0.1095, 0.0004, 0.061], ["O", "4c", 0.4804, 0.25, 0.4177], ["H", "4c", 0.4499, 0.25, 0.2804], ["I", "4c", 0.3258, 0.25, 0.9154]], "relaxed_in": "r²SCAN", "starting_structure": "a calculated one from the Materials Project"}, "values": {"electron_mass_mₑ": 0.43, "electron_masses_by_direction_mₑ": {"along b": 0.41, "along c": 0.42, "along a": 0.46}, "electron_density_of_states_mass_mₑ": 0.42, "effective_density_of_conduction_states_at_300_K_per_cm3": 6.8e+18, "conduction_bottom_at": "Γ", "distance_to_the_next_conduction_band_eV": 0.58, "hole_mass_mₑ": 3.0, "hole_masses_by_direction_mₑ": {"along c": 2.3, "along b": 3.3, "along a": 3.6}, "hole_density_of_states_mass_mₑ": 8.8, "effective_density_of_valence_states_at_300_K_per_cm3": 6.5e+20, "valence_top_at": "zone-boundary point k = (0, 0.5, 0.5)", "distance_to_the_next_valence_band_eV": 0.0}, "ground_state": {"method": "r²SCAN", "program": "dft", "energy_above_hull_meV_per_atom": 0, "magnetic_order": "none"}, "notes_on_the_results": {"notes": ["Two bands meet at the valence top.", "With spin–orbit coupling the valence top is at Γ, so the holes' masses may differ from these.", "The remaining notes are on the crystal's structure and ground state.", "The competing phase LiI in space group P6_3mc has its ions in tetrahedra, and isn't the usual form, which is rock salt."]}, "run_times": {"this_property": ["r²SCAN single point with band energies, 6 runs (20 atoms, 24 k-points): from 10 s (bands at 36 k-points) to 20 s (bands at 320 k-points) on 16 vCPUs (AMD EPYC), summing to 85 s.", "r²SCAN single point with band energies (20 atoms, 24 k-points, bands at 1 k-point): 9 s on 4 vCPUs (AMD EPYC).", "BoltzTraP2, band interpolation and Boltzmann transport (20 atoms, 7 bands, 526 irreducible k-points): 10 s on 4 vCPUs (AMD EPYC).", "Together these used 24 vCPU-minutes."]}}